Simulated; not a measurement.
{"formula": "Y2FeCo", "space_group": "R3m", "property": "Bader charges", "method": {"name": "r²SCAN+rVV10, with Bader's analysis of the density", "program": "our DFT code", "known_error": "In our tests on over 100 crystals, our DFT code's and VASP's mean charges of an element differed by 0.01 e in the median, and by about 0.3 e at most, in perchlorates, where our DFT code's match a calculation with all the electrons."}, "notes": ["A Bader charge is not an oxidation state: in a salt it's usually smaller, and in an alloy it also counts how the atoms share the space.", "Our own script averages the atoms' charges, and gives any maximum of the density on a bond between two like atoms of a non-metal or metalloid to those atoms.", "Electrons between the atoms, as in an electride, count as an atom's unless the density has a maximum there.", "The remaining notes are on the crystal's structure and ground state.", "r²SCAN puts the magnetic metals Cr, Fe and Co too low in energy beside many of their compounds, so one that has been made can seem unstable, most of all where that element is among its competing phases.", "r²SCAN+rVV10 can give a metal moments that are too large, or that the real one lacks, and can choose the wrong order."], "values": {"mean_charges_e": {"Y": 1.11, "Fe": -0.9, "Co": -1.31}, "mean_basin_volumes_Å3": {"Y": 24.7, "Fe": 19.8, "Co": 20.6}}, "structure": {"cell": {"a": 3.842, "c": 21.057}, "sites": [["Y", "3a", 0, 0, 0], ["Y", "3a", 0, 0, 0.1817], ["Fe", "3a", 0, 0, 0.4228], ["Co", "3a", 0, 0, 0.7593]], "relaxed_in": "r²SCAN+rVV10", "starting_structure": "a calculated one from the Alexandria database"}, "ground_state": {"method": "r²SCAN+rVV10", "program": "our DFT code", "energy_above_hull_meV_per_atom": 100, "magnetic_order": "antiferromagnetic"}, "run_times": {"this_property": ["Our DFT code, r²SCAN+rVV10 single point with Bader charges (8 atoms, 675 k-points, spin-polarised): 35 s on 16 vCPUs (AMD EPYC)."]}}